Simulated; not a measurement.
{"formula": "YCu9Ga2", "space_group": "I4_1/amd", "property": "Bader charges", "method": {"name": "r²SCAN, with Bader's analysis of the density", "program": "our DFT code", "known_error": "In our tests on over 100 crystals, our DFT code's and VASP's mean charges of an element differed by 0.01 e in the median, and by about 0.3 e at most, in perchlorates, where our DFT code's match a calculation with all the electrons."}, "notes": ["Sites are numbered by element in the order of the structure's list, and are given only where an element's atoms differ by 0.05 e or more.", "A Bader charge is not an oxidation state: in a salt it's usually smaller, and in an alloy it also counts how the atoms share the space.", "Our own script averages the atoms' charges, and gives any maximum of the density on a bond between two like atoms of a non-metal or metalloid to those atoms.", "Electrons between the atoms, as in an electride, count as an atom's unless the density has a maximum there."], "structure": {"origin_choice": 2, "cell": {"a": 9.985, "c": 6.544}, "sites": [["Y", "4a", 0, 0.75, 0.125], ["Cu", "4b", 0, 0.25, 0.375], ["Cu", "32i", 0.1223, 0.0415, 0.1802], ["Ga", "8d", 0, 0, 0.5]], "relaxed_in": "r²SCAN", "starting_structure": "a calculated one from the Alexandria database"}, "values": {"mean_charges_e": {"Y": 1.81, "Cu": -0.22, "Ga": 0.1}, "charges_of_unlike_sites_e": {"Cu1": -0.11, "Cu2": -0.24}, "mean_basin_volumes_Å3": {"Y": 15.4, "Cu": 13.4, "Ga": 13.5}}, "ground_state": {"method": "r²SCAN", "program": "our DFT code", "energy_above_hull_meV_per_atom": 35, "magnetic_order": "none"}, "run_times": {"this_property": ["Our DFT code, r²SCAN single point with Bader charges (24 atoms, 320 k-points): 64 s on 16 vCPUs (Intel Xeon)."]}}